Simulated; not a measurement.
{"formula": "Sr3P6O6N8", "space_group": "P-3", "property": "point defect", "of": {"defect": "Li on Sr's site", "site": ["Sr", "2d", "1/3", "2/3", 0.1158]}, "method": {"name": "HSE06 supercell at one k-point, with the atoms held where r²SCAN left them after a search in PBEsol, and corrected for its size", "program": "VASP 6.6.1, with our DFT code for the band gap and the permittivities, and pydefect 0.10.1 for the correction", "known_error": "Only two deep acceptors' levels were checked, which were 0.06 and 0.13 eV deeper than measured; it binds localised holes less deeply than our study in r²SCAN, by up to 2 eV in the widest gaps."}, "notes": ["Charges from +1 to −1 were calculated, in a supercell of 69 atoms whose images lie 9.5 Å apart. There, at one mean-value k-point, away from Γ, VASP relaxed eleven defect structures with PBEsol, and then, with r²SCAN, the best at each charge that the defect held. A relaxation stops, often at its first step in the second functional, once it is predicted to gain under 4 meV more in the first or 8 meV in the second, and that gain is counted. One that runs out of steps may have up to 50 meV left. The size correction (after Kumagai and Oba) uses a static permittivity of 9.9 to 12.9 by axis. Of two sites it is on the one that is lowest at a charge of −1, by 0.18 eV in PBEsol. Its other charges were started only there, and on another site its levels may differ.", "Only the nearest neighbours are listed, so longer bonds may be left out.", "The remaining notes are on the crystal's structure and ground state.", "The gap in r²SCAN is typically 20 to 30% too narrow, by our tests."], "caution": "Some of these results are doubtful; see the notes after them.", "values": {"host_band_gap_eV": 6.01, "stable_charges": [0, -1], "further_charges_may_be_stable": true, "transition_levels": [{"charges": "0/-1", "above_valence_band_eV": null, "below_conduction_band_eV": null}]}, "structure": {"cell": {"a": 7.312, "c": 6.031}, "sites": [["Sr", "1a", 0, 0, 0], ["Sr", "2d", "1/3", "2/3", 0.1158], ["P", "6g", 0.176, 0.3982, 0.6104], ["O", "6g", 0.0739, 0.3641, 0.8387], ["N", "2d", "1/3", "2/3", 0.58], ["N", "6g", 0.0275, 0.3302, 0.3942]], "relaxed_in": "r²SCAN", "starting_structure": "a measured one from the Crystallography Open Database"}, "ground_state": {"method": "r²SCAN", "program": "our DFT code", "energy_above_hull_meV_per_atom": 0, "magnetic_order": "none"}, "notes_on_the_results": {"notes": ["VASP then ran HSE06 on two of the defect's structures and on the perfect cell, with the atoms held. Those are the states that were stable in r²SCAN or might become so, and the hybrid hasn't tested any other charge. The valence-band top is the perfect cell's highest level, moved by r²SCAN's step from its k-point to the true top, and the gap of 6.0 eV is HSE06's by our DFT code.", "As the Fermi level rises through the gap, the defect's charge goes from 0 to −1. (0/−1) isn't settled: at a charge of 0, the study in r²SCAN, with self-interaction taken out, traps its hole, and the hybrid binds it less than that study does, and by under 0.6 eV if at all, on a structure from that study. It isn't known whether the defect can turn positive.", "Counting from the valence-band top, the study from r²SCAN's energies, in the same gap, has (0/−1) at 0.76 eV. That study's energy at a charge of 0 isn't plain r²SCAN's, whose self-interaction tends to spread a carrier. The trapped hole's energy is taken from its orbital, as calculated in the same structure without that carrier.", "At a charge of −1, it has 2 O at 1.97 to 2.01 Å and 2 N at 2.14 to 3.35 Å, where Sr had 6 O at 2.66 to 2.89 Å and 5 N at 2.80 to 3.23 Å (of which 4 O are now 3.06 to 4.22 Å away and 3 N are now 3.03 to 3.96 Å away), and lies 1.3 Å off the site.", "With self-interaction taken out, the study in r²SCAN traps a hole 0.76 eV from the valence-band top, at a charge of 0. Methods can differ by half an eV or more on such a carrier, even on one structure.", "These further numbers aren't settled. A state at a charge of 0 isn't counted, since a carrier is bound less than in r²SCAN with its self-interaction taken out. If it is counted, then by HSE06's own states, at 0 and −1, (0/−1) lies 0.35 eV above the valence-band top.", "No starting structure put a second hole into the first one's distortion, so a state with two may lie lower than any here, which would deepen its level or add one.", "HSE06 often makes so wide a gap too narrow, by a few tenths of an eV or, in the widest, by over 2 eV, so levels may lie further from one edge or both than is given, and one just inside the true gap may be missed."]}, "run_times": {"this_property": ["Our DFT code, r²SCAN single point (23 atoms, 4×4×4 k-mesh): 12 s on 4 vCPUs (AMD EPYC).", "Our DFT code, HSE06 single point with band energies (23 atoms, 3×3×3 k-mesh, bands at 2 k-points): 49 s on 16 vCPUs (AMD EPYC).", "Our DFT code, r²SCAN single point with band energies (23 atoms, 80 k-points, bands at 4 k-points): 10 s on 4 vCPUs (AMD EPYC).", "Our DFT code, r²SCAN DFPT Γ-point phonons, permittivity and Born charges with their ground state (23 atoms, 4×4×4 k-mesh, further k-points of its own for the field's response): 53 s on 16 vCPUs (AMD EPYC).", "pydefect, finite-size charge corrections, 24 runs: 2 to 4 s each on 4 vCPUs (AMD EPYC), summing to 69 s.", "Its runs, timed or not, include those on the perfect crystal, and the semilocal search for the defect's structures."]}}